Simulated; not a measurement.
{"formula": "Bi2IrO6", "space_group": "P4_2/mnm", "property": "electric field gradients and quadrupole couplings", "method": {"name": "r²SCAN", "program": "dft", "known_error": "These runs use the DFT code's usual PAW data, as the ground state did."}, "notes": ["Spin–orbit coupling is left out, which can move the gradients at and beside Bi and Ir. In our tests it moved some heavy elements' by next to nothing, and Bi's in Bi₂Se₃ by over half.", "The gradients are those of the magnetic state, whose order, uneven filling of the orbitals or slight distortion can give a site a gradient or an asymmetry that the structure's symmetry forbids. Where it makes a site's atoms differ, the largest is given. An NQR line leaves out the hyperfine field of that order, which would split it.", "The gradient at Ir depends on how its open d shell is filled, which spin–orbit coupling, left out here, can change. In our tests on four salts of Fe with nearly degenerate d orbitals, the splittings were mostly 1.6 to 3 times too large.", "The remaining notes are on the crystal's structure and ground state.", "Without a U, r²SCAN can turn an insulating oxide or halide with moments into a metal.", "The magnetic orders were compared without spin–orbit coupling, which is strong on Ir, and can change which is lowest.", "r²SCAN can give a metal moments that are too large, or that the real one lacks, and can choose the wrong order."], "caution": "Some of these results are doubtful; see the notes after them.", "values": {"sites": {"Bi": {"Vzz_1e21_V_per_m2": 13.7, "asymmetry": 0.92, "Vzz_axis": "at right angles to c", "isotope": "209Bi", "quadrupole_coupling_size_MHz": 140, "highest_NQR_line_MHz": 21.7}, "Ir": {"Vzz_1e21_V_per_m2": 17.4, "asymmetry": 0.1, "isotope": "191Ir", "quadrupole_coupling_size_MHz": 344, "highest_NQR_line_MHz": 172}, "O1": {"Vzz_1e21_V_per_m2": -8.69, "asymmetry": 0.28, "isotope": "17O", "quadrupole_coupling_size_MHz": 5.38, "highest_NQR_line_MHz": 1.59}, "O2": {"Vzz_1e21_V_per_m2": -10.2, "asymmetry": 0.33, "isotope": "17O", "quadrupole_coupling_size_MHz": 6.29, "highest_NQR_line_MHz": 1.85}}}, "structure": {"cell": {"a": 5.003, "c": 10.126}, "sites": [["Bi", "4e", 0, 0, 0.3322], ["Ir", "2a", 0, 0, 0], ["O", "4f", 0.2708, 0.2708, 0], ["O", "8j", 0.3192, 0.3192, 0.3508]], "relaxed_in": "r²SCAN", "starting_structure": "a calculated one from the Open Quantum Materials Database"}, "ground_state": {"method": "r²SCAN", "program": "dft", "energy_above_hull_meV_per_atom": 57, "magnetic_order": "antiferromagnetic"}, "notes_on_the_results": {"notes": ["The gradients are for atoms at rest. Vzz is the tensor's principal value of largest size. A coupling is the size of eQVzz/h, for the isotope's tabulated quadrupole moment Q (Stone, IAEA, INDC(NDS)-0833, 2021, and for Bi arXiv:2503.19488). A site's number counts its element's sites in the structure's order.", "By Löwdin's projections in the DFT code, Bi's p orbital along the axis of Vzz holds 0.52 electrons, and the two across it 0.54 each on average. These counts move charge from anions to cations, so they compare only between sites with like neighbours, and to about 0.03 electron. In our tests an imbalance of under 0.2 electron followed the gradient poorly.", "The gradient at Ir is less sure than the known error says.", "At Ir, O1 and O2, a coarser mesh of k-points may change the gradient by up to a quarter, or by 0.04 × 10²¹ V/m² where it is small.", "Where the asymmetry is near 1, Vzz's sign and axis say little.", "The remaining notes are on the crystal's structure and ground state.", "Another structure of this formula, one built by analogy with a form of Bi₂OsO₆, in space group Pc, lies 41 meV per atom below the crystal."]}, "run_times": {"this_property": ["r²SCAN single point with electric field gradients (36 atoms, 192 k-points, spin-polarised): 3.0 min on 16 vCPUs (Intel Xeon).", "r²SCAN single point with electric field gradients on a coarser k-mesh as a check (36 atoms, 108 k-points, spin-polarised): 2.2 min on 16 vCPUs (Intel Xeon).", "r²SCAN single point (36 atoms, 192 k-points, spin-polarised): 3.9 min on 16 vCPUs (AMD EPYC).", "Together these used 2.4 vCPU-hours."]}}